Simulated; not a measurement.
{"formula": "Cs4HfTe4", "space_group": "I-42m", "property": "relaxed structure and formation energy", "method": {"name": "r²SCAN+rVV10", "program": "dft"}, "notes": ["A learned potential took the relaxation's first steps, and DFT finished it. No distortion of lower symmetry was looked for, except any that an order of spins or orbitals brings, so the crystal may be unstable against one.", "The values with spin–orbit coupling rest on a further run, with no atom moved. All the others leave it out.", "The hull is built from a list of measured and predicted phases of these elements, in the same method. Most of those were relaxed by a learned potential and then loosely by DFT, which in a few left the potential's cell as it was.", "In our tests the cohesive energies of 22 transition metals missed by 0.4 eV per atom on average, and a compound carries its elements' errors in proportion.", "The formation energy is relative to bcc Cs, hcp Hf and trigonal Te.", "The gap in r²SCAN+rVV10 is typically 20 to 30% too narrow, by our tests.", "With spin–orbit coupling a gap in r²SCAN+rVV10 is usually too narrow, so it needn't be nearer the real one than the gap without."], "values": {"formation_energy_eV_per_atom": -1.255, "energy_above_hull_meV_per_atom": 32, "cohesive_energy_eV_per_atom": 3.46, "band_gap_eV": 2.6, "gap_is_direct": true, "least_direct_gap_eV": 2.6, "density_g_per_cm3": 4.52, "volume_Å3_per_atom": 49.85, "magnetic_order": "none", "formation_energy_with_spin_orbit_eV_per_atom": -1.252, "band_gap_with_spin_orbit_eV": 2.44, "least_direct_gap_with_spin_orbit_eV": 2.44, "dimensions_of_bonding": 3, "is_polar": false, "nearest_neighbours_Å": {"Hf–Te": 2.72, "Cs–Te": 3.85}, "neighbours": {"Cs": "6 Te at 3.85 to 4.01 Å and 1 Hf at 3.95 Å [CsTe₆ octahedron, angles 67 to 111°]", "Hf": "4 Te at 2.72 Å [HfTe₄ tetrahedron]", "Te": "1 Hf at 2.72 Å and 6 Cs at 3.85 to 4.01 Å"}, "lowest_mixture_of_other_formulas": [{"formula": "Cs2HfTe3", "space_group": "Cmcm", "share_of_atoms": 0.667, "formation_energy_eV_per_atom": -1.227, "structure_is_from": "Alexandria"}, {"formula": "Cs2Te", "space_group": "Pnma", "share_of_atoms": 0.333, "formation_energy_eV_per_atom": -1.257, "structure_is_from": "the Materials Project"}], "energy_above_that_mixture_meV_per_atom": -18}, "structure": {"cell": {"a": 7.672, "c": 15.241}, "sites": [["Cs", "8i", 0.1961, 0.1961, 0.3574], ["Hf", "2a", 0, 0, 0], ["Te", "8i", 0.203, 0.203, 0.1049]], "relaxed_in": "r²SCAN+rVV10", "before_relaxation": {"source": "a calculated one from the Alexandria database", "space_group": "I-42m", "cell": {"a": 7.841, "c": 15.422}, "sites": [["Cs", "8i", 0.1995, 0.1995, 0.3586], ["Hf", "2a", 0, 0, 0], ["Te", "8i", 0.2, 0.2, 0.1046]]}}, "notes_on_the_results": {"notes": ["The crystal lies 32 meV per atom above another structure of this formula, one built by analogy with a form of Cs₄HfO₄, in space group P2_1/c. That structure has a formation energy of −1.287 eV per atom and 47.4 Å³ per atom, and is listed with 36 atoms in its primitive cell. On its own mesh of k-points, that structure's gap is 2.6 eV in r²SCAN+rVV10.", "The relaxed crystal is itself among the listed phases, one from Alexandria.", "No moments survive from a start with parallel spins.", "The band gap is direct, at the zone-boundary point k = (0, 0, 1). Here k is in the reciprocal axes of the conventional cell."], "on_the_method": {"known_error": "On compounds with a large volume per atom in our tests, it missed measured formation enthalpies by 0.06 eV per atom and volumes by 1.7% on average. Its competing phases and elements may have used any of our builds. Put on one zero, their energies agreed within 0.13 meV per atom in nine of ten, but about one magnetic run in fifty ended in another state."}}, "run_times": {"relaxation_and_ground_state": ["The learned potential PET-MAD, first guess at the structure, which DFT may not use (9 atoms): 19 s on 4 vCPUs (AMD EPYC).", "r²SCAN+rVV10 single point, 2 runs (9 atoms): 7 s (16 k-points) and 13 s (3×3×3 k-mesh, spin-polarised) on 4 vCPUs (AMD EPYC).", "r²SCAN+rVV10 relaxation (9 atoms, 3×3×3 k-mesh, 5 steps): 24 s on 4 vCPUs (Intel Xeon).", "r²SCAN+rVV10 relaxation (9 atoms, 5×5×5 k-mesh, 2 steps): 8 s on 16 vCPUs (AMD EPYC).", "r²SCAN+rVV10 single point with band energies (9 atoms, 3×3×3 k-mesh, bands at 41 k-points): 7 s on 16 vCPUs (AMD EPYC).", "r²SCAN+rVV10 single point with band energies (9 atoms, 3×3×3 k-mesh, bands at 14 k-points): 29 s on 4 vCPUs (Intel Xeon).", "r²SCAN+rVV10+SOC single point with band energies, 2 runs (9 atoms, 16 k-points): 14 s (bands at 6 k-points) and 25 s (with a search for the band edges over many further k-points) on 16 vCPUs.", "Together these used 21 vCPU-minutes."]}}